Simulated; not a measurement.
{"material": "amorphous SiO₂/largely crystalline HfO₂ with an oxide layer of 50% In and 50% Li, at 3.6×10¹⁴ cations/cm²", "family": "thinner and thicker dipole layers between amorphous silica and largely crystalline hafnia", "design": {"dopant": "Li", "codopant": "In", "share": 50, "cations": 4}, "added_cations_1e14_per_cm2": {"In": 1.81, "Li": 1.81}, "method": "Learned potentials made this structure. NEP89 quenched the two films, and PET-MAD relaxed them, and then, with every mass set to 25 u, melted the middle of the stack at 5000 K, held it at 3200 K for 4.5 ps, cooled it to 1400 K in 9 ps and then to 100 K, and relaxed it. r²SCAN at 500 eV (PAW, Γ point, dipole correction) then relaxed it for up to 12 steps, towards 0.12 eV/Å. Atoms tagged 0 stayed where the potentials put them, and those tagged 2 moved as one body. The undoped stacks' and crystalline oxides' values were calculated beforehand in the DFT code, with the same PAW files. A threshold shift is the vacuum step of a blank, which is the same stack with a layer of HfO₂, less this stack's. The blank's layer has as many cations as this one. What HSE06 adds to the blank is taken from a blank with eight. No cell was tested for whether bonds still join the silica to the hafnia.", "check_against_measurements": "At this dose the method failed its check. With La, Al and Y, mean shifts from the blank were 0.165 V off, where predicting no shift gives 0.166, though the three came out in the measured order. From the stack with no layer, which wasn't the check's zero, they were 0.05 V off. The measured values were interpolated or scaled from other doses, and the other elements and quantities are unchecked at this one. No measured shift was compared for In. No measured shift was compared for Li.", "limits": "There is no silicon channel, gate metal or fixed charge, and the layer was put at the interface by hand. The potentials have no explicit long-range electrostatics. PET-MAD's energies favour large dipoles more than r²SCAN's do, so it probably exaggerates differences between layers. The slab's free faces can set its gap. The melt's height is fixed by an assumed volume for each oxide, which the added thickness mostly repeats.", "note": "This is one small glass. Its step scatters from glass to glass by 0.6 to 1.2 V, depending on the layer, so only the mean of many is a prediction. A state's shares are as the DFT code divides it among the atoms, and another division would give other shares.", "zero_of_the_shifts": "The blank only adds HfO₂ to HfO₂, which should shift nothing, yet its vacuum step lies 0.21 ± 0.05 V from that of the stack with no layer, for an unknown cause. So the zero of these shifts is unsure by about that much, and those from the blank were mostly more negative than the measured ones.", "threshold_shift_of_all_cells_V": {"mean": -0.477, "standard_error": 0.083, "cells": 128, "mean_from_the_stack_with_no_layer": -0.264}, "r2SCAN": {"vacuum_step_hafnia_less_silica_eV": -0.831, "slab_gap_eV": 2.362, "highest_filled_state_shares": {"Si": 0.0, "O": 0.95, "Hf": 0.05, "Li": 0.0, "In": 0.0}, "lowest_empty_state_shares": {"Si": 0.01, "O": 0.47, "Hf": 0.05, "Li": 0.01, "In": 0.46}, "threshold_shift_V": -0.825, "largest_force_left_eV_per_angstrom": 0.549, "dopants": {"In": {"effective_coordination_number": 3.67, "oxygen_bond_angstrom": 2.053, "share_of_its_oxygens_on_Si": 0.38, "share_of_its_oxygens_on_Hf": 0.88}, "Li": {"effective_coordination_number": 3.17, "oxygen_bond_angstrom": 1.855, "share_of_its_oxygens_on_Si": 0.86, "share_of_its_oxygens_on_Hf": 0.29}}, "Si_O_Si_bridges": 44, "oxygens_on_one_Si": 8, "O_O_bonds": 0}, "structure_from_the_learned_potentials": {"cell_angstrom": [10.5, 10.5, 27.0], "elements": "Si O O Si O O Si O O O O O O O O O O O Si Si O Si O O O O Si Si O O Si O O Si Si O Si O Si Si O O O O Si Si O O O O O O O Si Si O O O Si Si Si O O Si O O O Si O O O Si O O O O Hf O O O O Hf O O O O Hf O O O O O O Hf O Hf O O Hf O O O O Hf Hf Hf Hf Hf O Hf Hf Hf Hf O Hf Hf Hf O Hf O O O O Hf O Hf O O O O O O O O O O Hf O O Hf O Hf O O Li O O O In Li O In", "tags": "00100110100011011001000010011011101100100111100001101101110010010111010111121121111211222212122221221222112121112122112211122111221212221122211211111111", "positions_angstrom": [[9.808, 4.388, 5.93], [6.827, 3.411, 7.724], [6.65, 6.836, 11.495], [0.954, 9.727, 6.378], [6.502, 7.398, 5.382], [5.035, 6.687, 9.692], [3.072, 4.542, 9.153], [2.878, 5.903, 8.286], [8.502, 7.51, 9.697], [0.759, 0.532, 5.392], [5.803, 4.938, 5.934], [9.678, 7.114, 7.386], [5.752, 5.713, 14.888], [5.57, 9.803, 10.199], [9.866, 4.404, 7.545], [3.107, 8.27, 9.357], [9.77, 0.686, 11.751], [4.779, 7.23, 7.219], [6.358, 0.833, 6.366], [8.434, 0.049, 11.024], [8.28, 4.0, 5.536], [10.03, 7.358, 5.823], [0.396, 3.266, 5.438], [7.738, 0.859, 7.265], [6.233, 4.404, 10.166], [0.888, 8.255, 5.697], [6.811, 3.658, 6.128], [8.102, 7.491, 11.254], [2.387, 9.879, 11.232], [4.859, 0.7, 7.082], [0.066, 4.14, 9.029], [3.793, 7.723, 11.958], [5.222, 5.149, 12.522], [3.263, 0.778, 7.516], [5.819, 3.36, 8.984], [3.612, 4.88, 10.681], [3.914, 7.117, 8.562], [10.159, 9.804, 7.4], [5.723, 0.769, 10.688], [6.037, 6.415, 6.577], [4.265, 3.652, 8.543], [0.801, 5.117, 12.304], [5.908, 1.87, 9.525], [1.656, 3.779, 8.997], [5.337, 5.568, 10.875], [0.844, 1.93, 6.243], [7.196, 6.24, 7.736], [6.655, 10.052, 5.385], [10.175, 5.834, 5.256], [1.698, 1.857, 11.224], [10.434, 5.546, 9.829], [2.39, 1.992, 6.806], [1.272, 7.484, 11.1], [2.893, 0.832, 10.738], [7.415, 8.677, 5.779], [8.213, 9.067, 11.625], [10.017, 2.964, 10.11], [3.101, 0.923, 9.136], [9.21, 0.554, 7.912], [8.287, 7.394, 8.154], [0.09, 2.082, 11.372], [6.299, 2.237, 5.521], [8.869, 8.301, 5.135], [2.661, 8.309, 10.944], [10.222, 1.77, 7.442], [7.888, 4.886, 13.296], [7.155, 0.938, 11.536], [6.344, 4.742, 13.674], [7.6, 8.695, 7.421], [8.867, 0.24, 9.467], [2.43, 9.941, 7.046], [0.274, 6.235, 11.255], [4.799, 0.81, 15.857], [9.517, 2.609, 17.824], [6.23, 5.702, 18.111], [6.201, 9.136, 21.854], [5.989, 9.497, 16.183], [6.483, 2.776, 17.574], [2.702, 9.138, 21.856], [6.123, 0.298, 18.117], [9.66, 7.217, 16.529], [9.904, 9.122, 16.382], [2.928, 3.625, 14.16], [4.447, 6.733, 19.851], [4.176, 3.453, 16.603], [5.67, 8.765, 14.433], [4.445, 2.735, 21.428], [9.699, 6.697, 21.813], [0.949, 9.458, 20.042], [2.699, 3.884, 21.865], [6.143, 3.276, 14.369], [6.196, 1.442, 21.799], [1.348, 8.841, 16.796], [2.699, 0.073, 20.322], [0.941, 1.487, 19.843], [6.201, 0.073, 20.326], [4.445, 1.482, 19.842], [9.608, 5.435, 18.314], [9.7, 0.077, 20.329], [9.701, 9.14, 21.86], [7.606, 8.593, 17.01], [4.45, 9.456, 20.037], [7.949, 1.486, 19.846], [4.451, 7.989, 21.432], [8.1, 6.71, 17.685], [6.094, 4.494, 16.609], [0.946, 2.735, 21.433], [0.848, 1.478, 17.662], [6.194, 3.884, 21.855], [9.812, 4.5, 13.645], [9.89, 4.266, 16.749], [7.958, 1.351, 17.709], [7.952, 7.989, 21.433], [3.046, 6.624, 15.248], [6.197, 5.324, 20.332], [2.698, 5.324, 20.338], [2.463, 4.644, 15.92], [9.606, 9.62, 14.503], [0.95, 7.991, 21.438], [9.697, 1.444, 21.803], [9.36, 6.701, 11.962], [2.751, 0.852, 18.042], [4.528, 8.52, 17.032], [9.699, 5.327, 20.339], [7.952, 6.735, 19.85], [2.82, 7.592, 17.023], [9.7, 0.054, 18.09], [2.634, 5.716, 17.69], [7.95, 4.209, 20.045], [7.953, 9.458, 20.04], [9.282, 3.128, 15.089], [2.699, 6.696, 21.809], [7.941, 0.709, 15.813], [2.695, 1.442, 21.793], [0.948, 4.21, 20.05], [6.202, 6.693, 21.803], [9.473, 1.097, 14.468], [10.28, 2.695, 12.863], [4.444, 4.206, 20.04], [7.947, 2.738, 21.432], [9.696, 3.886, 21.865], [4.582, 1.676, 17.721], [0.386, 0.931, 15.797], [0.945, 6.738, 19.855], [2.619, 4.28, 12.318], [0.535, 5.072, 15.194], [4.302, 1.263, 11.516], [7.998, 5.08, 16.338], [4.522, 7.22, 13.85], [5.424, 8.22, 10.885], [1.323, 3.336, 17.005], [4.363, 2.289, 14.532]]}, "structure_after_r2SCAN": {"cell_angstrom": [10.5, 10.5, 27.0], "elements": "Si O O Si O O Si O O O O O O O O O O O Si Si O Si O O O O Si Si O O Si O O Si Si O Si O Si Si O O O O Si Si O O O O O O O Si Si O O O Si Si Si O O Si O O O Si O O O Si O O O O Hf O O O O Hf O O O O Hf O O O O O O Hf O Hf O O Hf O O O O Hf Hf Hf Hf Hf O Hf Hf Hf Hf O Hf Hf Hf O Hf O O O O Hf O Hf O O O O O O O O O O Hf O O Hf O Hf O O Li O O O In Li O In", "tags": "00100110100011011001000010011011101100100111100001101101110010010111010111121121111211222212122221221222112121112122112211122111221212221122211211111111", "positions_angstrom": [[9.808, 4.388, 5.93], [6.827, 3.411, 7.724], [6.744, 7.199, 11.747], [0.954, 9.727, 6.378], [6.502, 7.398, 5.382], [4.996, 6.626, 9.752], [3.002, 4.486, 9.053], [2.878, 5.903, 8.286], [8.435, 7.616, 9.7], [0.759, 0.532, 5.392], [5.803, 4.938, 5.934], [9.678, 7.114, 7.386], [5.774, 6.614, 14.462], [5.491, 9.827, 10.392], [9.866, 4.404, 7.545], [3.218, 8.368, 9.291], [9.744, 1.058, 11.796], [4.779, 7.23, 7.219], [6.358, 0.833, 6.366], [8.504, 0.293, 11.058], [8.28, 4.0, 5.536], [10.03, 7.358, 5.823], [0.396, 3.266, 5.438], [7.738, 0.859, 7.265], [6.157, 4.329, 10.152], [0.888, 8.255, 5.697], [6.811, 3.658, 6.128], [8.153, 7.751, 11.302], [2.389, 10.085, 11.18], [4.859, 0.7, 7.082], [0.049, 4.257, 9.001], [3.667, 7.881, 11.962], [5.181, 5.217, 12.358], [3.263, 0.778, 7.516], [5.811, 3.286, 8.952], [3.472, 4.788, 10.613], [3.914, 7.117, 8.562], [10.159, 9.804, 7.4], [5.704, 0.828, 10.727], [6.037, 6.415, 6.577], [4.265, 3.652, 8.543], [0.945, 5.425, 12.061], [5.909, 1.783, 9.425], [1.598, 3.77, 8.868], [5.063, 5.354, 10.759], [0.844, 1.93, 6.243], [7.196, 6.24, 7.736], [6.655, 10.052, 5.385], [10.175, 5.834, 5.256], [1.692, 2.07, 11.18], [10.498, 5.739, 9.654], [2.39, 1.992, 6.806], [1.248, 7.786, 10.817], [2.886, 1.042, 10.709], [7.415, 8.677, 5.779], [8.461, 9.303, 11.633], [9.972, 3.196, 10.119], [3.09, 1.019, 9.107], [9.21, 0.554, 7.912], [8.287, 7.394, 8.154], [0.107, 2.387, 11.392], [6.299, 2.237, 5.521], [8.869, 8.301, 5.135], [2.685, 8.538, 10.849], [10.222, 1.77, 7.442], [7.931, 5.279, 13.086], [7.152, 1.09, 11.51], [6.395, 5.457, 13.471], [7.6, 8.695, 7.421], [8.923, 0.371, 9.487], [2.43, 9.941, 7.046], [0.346, 6.498, 11.037], [4.652, 1.727, 15.733], [9.33, 3.676, 17.616], [6.057, 6.713, 17.902], [6.006, 10.217, 21.673], [6.015, 10.522, 16.022], [6.336, 3.79, 17.433], [2.508, 10.22, 21.675], [5.986, 1.317, 17.962], [9.612, 8.076, 16.428], [9.992, 9.964, 16.395], [2.805, 4.532, 14.134], [4.252, 7.814, 19.67], [4.03, 4.434, 16.489], [5.66, 9.736, 14.283], [4.25, 3.816, 21.247], [9.504, 7.778, 21.632], [0.754, 10.539, 19.862], [2.504, 4.965, 21.684], [6.122, 4.182, 14.528], [6.002, 2.523, 21.618], [1.432, 9.616, 16.81], [2.504, 1.154, 20.141], [0.746, 2.568, 19.662], [6.006, 1.154, 20.145], [4.25, 2.564, 19.661], [9.381, 6.407, 18.164], [9.505, 1.158, 20.148], [9.506, 10.222, 21.679], [7.6, 9.594, 16.889], [4.255, 10.537, 19.856], [7.754, 2.567, 19.665], [4.256, 9.07, 21.251], [7.918, 7.7, 17.519], [5.963, 5.442, 16.402], [0.752, 3.816, 21.252], [0.676, 2.563, 17.527], [5.999, 4.965, 21.674], [9.879, 5.097, 13.421], [9.741, 5.356, 16.525], [7.826, 2.381, 17.55], [7.757, 9.07, 21.252], [3.171, 7.513, 15.336], [6.002, 6.405, 20.151], [2.503, 6.406, 20.157], [2.354, 5.638, 15.84], [9.556, 10.426, 14.54], [0.755, 9.072, 21.257], [9.502, 2.526, 21.622], [9.496, 6.92, 11.883], [2.572, 1.869, 17.895], [4.621, 9.47, 16.902], [9.504, 6.408, 20.158], [7.758, 7.816, 19.67], [2.976, 8.498, 17.156], [9.552, 1.083, 17.948], [2.546, 6.614, 17.69], [7.755, 5.29, 19.864], [7.758, 10.539, 19.859], [9.322, 3.945, 14.981], [2.504, 7.777, 21.628], [7.741, 1.651, 15.661], [2.5, 2.523, 21.612], [0.753, 5.292, 19.87], [6.007, 7.775, 21.622], [9.4, 1.877, 14.427], [10.312, 3.153, 12.81], [4.25, 5.288, 19.859], [7.752, 3.819, 21.252], [9.502, 4.967, 21.684], [4.423, 2.65, 17.554], [0.344, 1.759, 15.739], [0.75, 7.819, 19.674], [2.707, 5.069, 12.375], [0.452, 5.992, 14.924], [4.299, 1.478, 11.43], [7.841, 6.065, 16.122], [4.53, 8.17, 13.844], [5.426, 8.17, 10.898], [1.155, 4.39, 16.887], [4.293, 3.252, 14.451]]}, "run_times": ["melt and quench of 2 cells with the learned potential PET-MAD, 64 runs (152 atoms): 3,425 to 6,943 s each on 4 vCPUs (AMD EPYC, Intel Xeon).", "r²SCAN relaxation, 128 runs (152 atoms): 103 to 882 s each on 16 vCPUs (AMD EPYC, Intel Xeon).", "HSE06 single point, 4 runs (152 atoms): 341 to 690 s each on 16 vCPUs (AMD EPYC, Intel Xeon)."]}